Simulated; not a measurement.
{"title": "On fluorinated α-Al₂O₃(0001), with 15.3 F per nm², one Al atom takes 3 Br in exchange for the surface's halide", "sort": "ligand exchange", "process": "A model of a step in thermal atomic layer etching. Materials and reagents are varied systematically, so this pair needn't be a known or workable etch.", "surface": "fluorinated α-Al₂O₃(0001), with 15.3 F per nm². The reacting atom is one of the top Al atoms, chosen for its bonds to F. It starts with 3 O and 3 F as neighbours, of which no F is terminal.", "notation": "Each energy is that of its equation's right side less the left, so it's negative where energy is released. What isn't in square brackets is a gas.", "series": [{"series": "On fluorides and fluorinated surfaces, a metal atom takes 3 Br in exchange for the surface's halide", "what_changes": "the surface", "here": "fluorinated α-Al₂O₃(0001), with 15.3 F per nm²"}, {"series": "On surfaces of Al₂O₃ that end in a halide, a metal atom takes 3 Br in exchange for the surface's halide", "what_changes": "the face or the site", "here": "fluorinated α-Al₂O₃(0001), with 15.3 F per nm²"}, {"series": "On fluorinated α-Al₂O₃(0001), with 15.3 F per nm², one Al atom takes 3 of an anionic ligand in exchange for the surface's halide", "what_changes": "the ligand", "here": "Br"}, {"series": "On fluorinated α-Al₂O₃(0001), with 15.3 F per nm², one Al atom takes one Br after another", "what_changes": "their number", "here": 3}, {"series": "On fluorides and fluorinated surfaces, a metal atom takes as many Br as its valence", "what_changes": "the surface", "here": "fluorinated α-Al₂O₃(0001), with 15.3 F per nm²"}], "method": {"slab": "The slab was cut from the bulk crystal, with 4 Al–O₃–Al layers, of which the lowest is held. Each outer Al and its three O were replaced by three F. Its back has the same ending, which is held too. For this record DFT relaxed all but the 28 held atoms of the slab's 126 (Al₄₂O₄₂F₄₂), in a periodic cell of 12.58 by 12.58 Å at 120° (1.37 nm²) that is 25 Å high.", "dft": "Plane-wave PAW DFT in our DFT code, with a cutoff of 570 eV (around which the plane waves fade out), the Γ point alone, Gaussian smearing of 0.02 eV and a dipole correction. Each gas is one molecule in a box, at the same cutoff. Structures were converged on r²SCAN+rVV10's own forces, to 0.03 eV/Å unless a doubt says otherwise, by our optimiser, in which a learned potential only chooses the next point. Each energy is then a single point with a search for lower electronic states, magnetic ones included. The values in HSE06-D3(BJ), rev-vdW-DF2, RPBE and ωB97M-V are such single points on r²SCAN+rVV10's structures, and not those methods' own minima or saddles. RPBE has no dispersion term, so can put a state that dispersion binds, as it does a large adsorbed molecule, far too high.", "search": "Each changed surface was searched with the potential PET-MAD-S 1.6, learned from r²SCAN without spin, with D3(BJ) added, in 432 to 480 relaxations from random starts, short hot dynamics, ligands placed anew and hops of anions. Only forms in which every ligand is whole and bonded to the reacting atom, and no other metal atom has moved by over 1.6 Å, were counted. Those counts include a deeper search, from new starts and with more moves of anions, for the surface with 2 Br on its Al atom and 2 F fewer, the surface with 3 Br on its Al atom and 3 F fewer and the surface without its Al atom and 3 F. The vacancy was also searched without the limit on moves, which gained 0.1 eV at most. More starts were then made from these states' forms and their relatives' (with other ligands, or more or fewer, on this slab or a like one), and most were first relaxed and ranked with a second learned potential. Such a start led DFT to the given form of [the surface with 2 Br on its Al atom and 2 F fewer] and [the surface with 3 Br on its Al atom and 3 F fewer]. This record's counts and times leave out that ranking, and the starts that weren't kept. Molecules' shapes and spins were searched with the learned potential OrbMol-v2. DFT relaxed the lowest one or few of each, and its own lowest is given. A lower form may exist."}, "known_errors": ["This sort missed our check against the temperatures at which chlorosilanes and TiCl₄ begin to etch fluoride powders, which tests only an order. Over 17 cases, the energy of an atom's whole removal from one flat face in r²SCAN+rVV10 put 28 of 38 like pairs (74%) in the measured order, where the mark was 75% and chance gives 50%. Those cases rest on seven slabs, and no other ligand or sort of surface was tested.", "A search with twice the effort and another seed led DFT to a form of one of the changed surfaces over 0.1 eV lower in 11 of 46 repeated cases (by up to 1.33 eV). Those repeats were made without any deeper search. On halides, slabs with 1.5 to 2.1 times the atoms changed 12 cases' energies by 0.076 eV on average (2.1% of their mean size), and by at most 0.22. VASP, on the same structures and where it found the same total moments, changed 26 cases' energies by 0.035 eV on average (1.3% of their mean size), and by at most 0.18. A finer k-mesh changed 24 cases' energies by 0.007 eV on average (0.2% of their mean size), and by at most 0.08.", "With two or more ligands on the atom, one search alone can miss a far lower form. ", "Molecules and crystals passed our check of the changes between like cases, against measured or tabulated enthalpies, which include the vibrations that these energies lack. r²SCAN+rVV10's mean errors, with their shares of the enthalpies' mean size, were 0.17 eV (5%) for 19 sublimations of halides, 0.10 eV (9%) for 13 gaseous dimers and adducts, 0.31 eV (33%) for 9 gas reactions that each exchange two to four F for Cl (half of it from InF₃ alone) and 0.33 eV (35%) for 4 reactions that form gaseous acetylacetonates. In the first two groups its values mostly lie above the enthalpies. On r²SCAN+rVV10's structures the four shares were 4, 8, 50 and 52% in HSE06-D3(BJ); 11, 10, 39 and 46% in rev-vdW-DF2; 43, 42, 41 and 53% in RPBE; 4, 5, 35 and 24% in ωB97M-V.", "Energies are electronic ones, extrapolated to no smearing, with no zero-point, thermal or entropy terms and no spin–orbit coupling. They hold for this slab and coverage, and the slab's size wasn't varied for this case.", "These are differences between minima. No barrier was calculated, nor any decomposition of the ligands, and each gas is the one written molecule, though some would condense or form larger ones."], "doubts": ["Its metal atoms are sixfold, under a closed layer of bridging F, so it's probably far less reactive than a rough fluorinated surface."], "values": [{"quantity": "energy to take up the last ligand from its acid", "definition": "[the surface with 2 Br on its Al atom and 2 F fewer] + HBr → [the surface with 3 Br on its Al atom and 3 F fewer] + HF", "eV": {"r²SCAN+rVV10": 1.22, "HSE06-D3(BJ)": 0.94, "rev-vdW-DF2": 1.08, "RPBE": 0.86, "ωB97M-V": 1.17}, "agreement": "The 4 methods with dispersion agree on the sign, and span 0.28 eV, or 23% of r²SCAN+rVV10's value. RPBE, without dispersion, has the same sign as r²SCAN+rVV10."}, {"quantity": "energy for the atom to leave with its ligands", "definition": "[the surface with 3 Br on its Al atom and 3 F fewer] → [the surface without its Al atom and 3 F] + AlBr₃", "eV": {"r²SCAN+rVV10": 1.2, "HSE06-D3(BJ)": 1.33, "rev-vdW-DF2": 0.9, "RPBE": -0.23, "ωB97M-V": 1.24}, "agreement": "The 4 methods with dispersion agree on the sign, and span 0.43 eV, or 36% of r²SCAN+rVV10's value. RPBE, without dispersion, has the opposite sign to r²SCAN+rVV10."}, {"quantity": "energy for the atom to leave as its plain halide", "definition": "[the starting surface] → [the surface without its Al atom and 3 F] + AlF₃", "eV": {"r²SCAN+rVV10": 4.86, "HSE06-D3(BJ)": 4.6, "rev-vdW-DF2": 4.01, "RPBE": 2.45, "ωB97M-V": 4.67}, "agreement": "The 4 methods with dispersion agree on the sign, and span 0.85 eV, or 17% of r²SCAN+rVV10's value. RPBE, without dispersion, has the same sign as r²SCAN+rVV10."}, {"quantity": "energy of the whole removal from this site", "definition": "[the starting surface] + 3 HBr → [the surface without its Al atom and 3 F] + AlBr₃ + 3 HF", "eV": {"r²SCAN+rVV10": 5.52, "HSE06-D3(BJ)": 4.99, "rev-vdW-DF2": 4.74, "RPBE": 3.04, "ωB97M-V": 5.32}, "agreement": "The 4 methods with dispersion agree on the sign, and span 0.78 eV, or 14% of r²SCAN+rVV10's value. RPBE, without dispersion, has the same sign as r²SCAN+rVV10."}, {"quantity": "dimerisation energy of the product", "definition": "2 AlBr₃ → (AlBr₃)₂", "eV": {"r²SCAN+rVV10": -1.28, "HSE06-D3(BJ)": -1.35, "rev-vdW-DF2": -1.13, "RPBE": -0.78, "ωB97M-V": -1.25}, "agreement": "The 4 methods with dispersion agree on the sign, and span 0.22 eV, or 17% of r²SCAN+rVV10's value. RPBE, without dispersion, has the same sign as r²SCAN+rVV10."}, {"quantity": "energy to take up the last ligand from another reagent", "definition": "[the surface with 2 Br on its Al atom and 2 F fewer] + SiBr₄ → [the surface with 3 Br on its Al atom and 3 F fewer] + SiFBr₃", "eV": {"r²SCAN+rVV10": 0.68, "HSE06-D3(BJ)": 0.54, "rev-vdW-DF2": 0.6, "RPBE": 0.4, "ωB97M-V": 0.63}, "agreement": "The 4 methods with dispersion agree on the sign, and span 0.14 eV, or 21% of r²SCAN+rVV10's value. RPBE, without dispersion, has the same sign as r²SCAN+rVV10."}, {"quantity": "energy of the whole removal from this site by that reagent", "definition": "[the starting surface] + 3 SiBr₄ → [the surface without its Al atom and 3 F] + AlBr₃ + 3 SiFBr₃", "eV": {"r²SCAN+rVV10": 3.88, "HSE06-D3(BJ)": 3.78, "rev-vdW-DF2": 3.3, "RPBE": 1.67, "ωB97M-V": 3.72}, "agreement": "The 4 methods with dispersion agree on the sign, and span 0.58 eV, or 15% of r²SCAN+rVV10's value. RPBE, without dispersion, has the same sign as r²SCAN+rVV10."}], "notes": ["In the search for the surface with 2 Br on its Al atom and 2 F fewer, the learned potential met a form 0.27 eV below the given one, in which a ligand was no longer bonded to the reacting atom, and which DFT didn't calculate. That form was passed over, so the state may be metastable.", "With 2 Br, 1 of the surface's own O has changed site. That state's energy includes this, on which the methods can differ much.", "With 2 Br, the Al atom has moved 2.7 Å from its site, and is already partly removed.", "With 3 Br, 1 of the surface's own O has changed site. That state's energy includes this, on which the methods can differ much.", "With 3 Br, the Al atom has moved 3.6 Å from its site, and is already partly removed."], "states": {"about": "All of these are r²SCAN+rVV10's, unless a key names another method. An atom's number is its place in the cell, and a bonded neighbour is any atom within about 1.3 times the sum of the covalent radii. A slab's gap and edges are those of the whole thin slab at its k-points, surface states and underside included, so they aren't the material's own. Where a molecule has no bound empty level, its LUMO is a state of its box. The dipole is the whole cell's, and is positive where its positive end is on top. Numbers differ from state to state. Positions are those of the reacting atom, its ligands and their bonded neighbours, or of the atoms around a vacancy, with the vacuum along +z.", "each": [{"state": "the starting surface", "formula": "Al₄₂O₄₂F₄₂", "bonded_neighbours_Å": {"Al104": "F113 1.76, F116 1.76, F120 1.76, O79 1.92, O74 1.92, O73 1.92"}, "bonds_that_tie_it_to_the_surface_Å": {"Al104": [1.76, 1.76, 1.76, 1.92, 1.92, 1.92]}, "bader_charges_e": {"Al104": 2.62}, "gap_eV": {"r²SCAN+rVV10": 7.71, "HSE06-D3(BJ)": 8.7}, "band_edges_from_the_vacuum_eV": {"r²SCAN+rVV10": {"highest_filled": -9.32, "lowest_empty": -1.61}, "HSE06-D3(BJ)": {"highest_filled": -10.19, "lowest_empty": -1.5}}, "dipole_e_Å": -0.04, "positions_Å": "O73 1.11 0.96 10.24; O74 0.28 -1.44 10.24; O79 -1.39 0.48 10.24; Al104 0.00 0.00 11.48; F113 1.52 -0.31 12.31; F116 -1.03 -1.15 12.31; F120 -0.49 1.47 12.31"}, {"state": "the surface with 2 Br on its Al atom and 2 F fewer", "formula": "Al₄₂O₄₂Br₂F₄₀", "other_starts_relaxed_by_dft_lie_higher_by_eV": [0.14, 0.5, 0.65], "bonded_neighbours_Å": {"Al104": "O74 1.75, F113 1.75, Br125 2.23, Br126 2.31"}, "bonds_that_tie_it_to_the_surface_Å": {"Al104": [1.75, 1.75]}, "ligands'_bonds_to_metal_atoms_Å": ["Br: Br125–Al104 2.23", "Br: Br126–Al96 2.91, Br126–Al104 2.31"], "rise_from_its_starting_place_Å": 1.9, "bader_charges_e": {"Al104": 2.51, "Br125": -0.79, "Br126": -0.77, "sum over the ligands": -1.55}, "gap_eV": {"r²SCAN+rVV10": 5.93, "HSE06-D3(BJ)": 6.63}, "dipole_e_Å": -0.08}, {"state": "the surface with 3 Br on its Al atom and 3 F fewer", "formula": "Al₄₂O₄₂Br₃F₃₉", "other_starts_relaxed_by_dft_lie_higher_by_eV": [0.19, 0.25, 0.31, 0.48], "bonded_neighbours_Å": {"Al104": "O74 1.78, Br124 2.25, Br126 2.26, Br125 2.41"}, "bonds_that_tie_it_to_the_surface_Å": {"Al104": [1.78]}, "ligands'_bonds_to_metal_atoms_Å": ["Br: Br124–Al104 2.25", "Br: Br125–Al96 2.61, Br125–Al104 2.41", "Br: Br126–Al104 2.26"], "rise_from_its_starting_place_Å": 2.56, "bader_charges_e": {"Al104": 2.44, "Br124": -0.79, "Br125": -0.79, "Br126": -0.79, "sum over the ligands": -2.37}, "gap_eV": {"r²SCAN+rVV10": 4.92, "HSE06-D3(BJ)": 5.64}, "band_edges_from_the_vacuum_eV": {"r²SCAN+rVV10": {"highest_filled": -7.48, "lowest_empty": -2.56}, "HSE06-D3(BJ)": {"highest_filled": -8.02, "lowest_empty": -2.38}}, "dipole_e_Å": -0.51, "positions_Å": "O74 0.44 -3.17 12.40; Al96 -0.91 -2.61 11.30; Al104 0.38 -2.48 14.03; Br124 -0.77 -3.81 15.44; Br125 -0.94 -0.70 13.08; Br126 2.22 -1.52 14.92"}, {"state": "HBr", "formula": "HBr", "bonded_neighbours_Å": {"H1": "Br2 1.42"}, "bader_charges_e": {"H1": 0.13, "Br2": -0.13}}, {"state": "HF", "formula": "HF", "bonded_neighbours_Å": {"H1": "F2 0.92"}, "bader_charges_e": {"H1": 0.72, "F2": -0.72}}, {"state": "the surface without its Al atom and 3 F", "formula": "Al₄₁O₄₂F₃₉", "bonded_neighbours_Å": {"O74": "Al96 1.75, Al70 1.79, Al62 1.88", "O79": "Al92 1.75, Al69 1.79, Al62 1.88", "O73": "Al95 1.75, Al67 1.79, Al62 1.88", "Al96": "O74 1.75, O78 1.82, O83 1.86, F112 1.85, F118 1.86", "Al92": "O79 1.75, O76 1.82, O82 1.86, F106 1.85, F116 1.86", "Al95": "O73 1.75, O81 1.82, O88 1.86, F115 1.85, F111 1.86", "F116": "Al103 1.78, Al92 1.86", "F111": "Al99 1.78, Al95 1.86"}, "gap_eV": {"r²SCAN+rVV10": 6.72, "HSE06-D3(BJ)": 7.78}, "dipole_e_Å": 0.28, "positions_Å": "O73 7.45 11.89 10.23; O74 6.58 9.39 10.23; O79 4.84 11.39 10.23; Al92 4.46 12.93 10.98; Al95 8.96 11.46 10.98; Al96 5.44 8.29 10.98; F111 8.82 12.80 12.26; F116 3.37 12.13 12.26"}, {"state": "AlBr₃", "formula": "AlBr₃", "bonded_neighbours_Å": {"Al1": "Br4 2.22, Br3 2.22, Br2 2.22"}, "bader_charges_e": {"Al1": 2.34, "Br2": -0.78, "Br3": -0.78, "Br4": -0.78}, "homo_lumo_gap_eV": {"r²SCAN+rVV10": 5.58, "HSE06-D3(BJ)": 6.14}, "positions_Å": "Al1 8.40 7.67 7.59; Br2 6.44 6.99 6.78; Br3 9.19 6.76 9.46; Br4 9.55 9.24 6.53"}, {"state": "AlF₃", "formula": "AlF₃", "bonded_neighbours_Å": {"Al1": "F4 1.63, F3 1.63, F2 1.63"}, "bader_charges_e": {"Al1": 2.6, "F4": -0.87}}, {"state": "(AlBr₃)₂", "formula": "Al₂Br₆", "bonded_neighbours_Å": {"Al1": "Br4 2.23, Br3 2.23, Br7 2.43, Br2 2.43", "Al5": "Br6 2.23, Br8 2.23, Br2 2.43, Br7 2.43"}, "bader_charges_e": {"Al1": 2.37, "Al5": 2.37, "Br8": -0.78}}, {"state": "SiBr₄", "formula": "SiBr₄", "bonded_neighbours_Å": {"Si1": "Br4 2.19, Br3 2.19, Br5 2.19, Br2 2.19"}, "bader_charges_e": {"Si1": 2.72, "Br5": -0.68}}, {"state": "SiFBr₃", "formula": "SiBr₃F", "bonded_neighbours_Å": {"Si1": "F2 1.58, Br3 2.18, Br4 2.18, Br5 2.18"}, "bader_charges_e": {"Si1": 2.94, "F2": -0.86, "Br5": -0.69}}]}, "run_times": ["r²SCAN+rVV10 relaxation in our DFT code, with the learned potential PET-MAD choosing the steps, 12 runs (122 to 126 atoms): 31 to 114 s each on 16 vCPUs (AMD EPYC, AMD EPYC 9755, Intel Xeon).", "r²SCAN+rVV10 single point in our DFT code, with a search for lower electronic states, 12 runs (122 to 126 atoms): 44 to 165 s each on 16 vCPUs (AMD EPYC, AMD EPYC 9755, Intel Xeon).", "search for low forms with the learned potential PET-MAD and D3(BJ), 9 runs (122 to 126 atoms): 962 to 4,270 s each on 16 vCPUs (AMD EPYC, Intel Xeon).", "search for low forms with the learned potential PET-MAD and D3(BJ) (126 atoms): 1,660 s on 32 vCPUs (Intel Xeon).", "rev-vdW-DF2 single point in our DFT code, with a search for lower electronic states, 5 runs (122 to 126 atoms): 33 to 85 s each on 16 vCPUs (AMD EPYC, AMD EPYC 9755, Intel Xeon).", "RPBE single point in our DFT code, with a search for lower electronic states, 5 runs (122 to 126 atoms): 27 to 42 s each on 16 vCPUs (AMD EPYC, AMD EPYC 9755).", "HSE06-D3(BJ) single point in our DFT code, with a search for lower electronic states, 3 runs (122 to 126 atoms): 11 to 13 s each on one H200.", "ωB97M-V single point in our DFT code, with a search for lower electronic states, 3 runs (122 to 126 atoms): 25 to 26 s each on one H200.", "HSE06-D3(BJ) single point in our DFT code, with a search for lower electronic states, 2 runs (126 atoms): 13 to 14 s each on one H100.", "ωB97M-V single point in our DFT code, with a search for lower electronic states, 2 runs (126 atoms): 23 to 25 s each on one H100.", "search for a molecule's low forms with the learned potential OrbMol-v2, 7 runs (2 to 7 atoms): 9 to 25 s each on 8 vCPUs (AMD EPYC, Intel Xeon).", "r²SCAN+rVV10 relaxation of a molecule in our DFT code, with the learned potential OrbMol-v2 choosing the steps, 7 runs (2 to 8 atoms): 12 to 18 s each on 16 vCPUs (AMD EPYC).", "r²SCAN+rVV10 single point of a molecule in our DFT code, with a search for lower electronic states, 6 runs (2 to 5 atoms): 29 to 37 s each on 8 vCPUs (AMD EPYC).", "rev-vdW-DF2 single point of a molecule in our DFT code, with a search for lower electronic states, 6 runs (2 to 5 atoms): 18 to 25 s each on 8 vCPUs (AMD EPYC).", "RPBE single point of a molecule in our DFT code, with a search for lower electronic states, 6 runs (2 to 5 atoms): 9 to 13 s each on 8 vCPUs (AMD EPYC).", "HSE06-D3(BJ) single point of a molecule in our DFT code, with a search for lower electronic states, 3 runs (2 to 4 atoms): 19 to 21 s each on 8 vCPUs (AMD EPYC).", "ωB97M-V single point of a molecule in our DFT code, with a search for lower electronic states, 3 runs (2 to 4 atoms): 59 to 66 s each on 8 vCPUs (AMD EPYC).", "HSE06-D3(BJ) single point of a molecule in our DFT code, with a search for lower electronic states (4 atoms): 9 s on one H100.", "ωB97M-V single point of a molecule in our DFT code, with a search for lower electronic states, 3 runs (4 to 8 atoms): 15 to 20 s each on one H200.", "r²SCAN+rVV10 single point of a molecule in our DFT code, with a search for lower electronic states (8 atoms): 24 s on 16 vCPUs (AMD EPYC).", "rev-vdW-DF2 single point of a molecule in our DFT code, with a search for lower electronic states (8 atoms): 16 s on 16 vCPUs (AMD EPYC).", "RPBE single point of a molecule in our DFT code, with a search for lower electronic states (8 atoms): 9 s on 16 vCPUs (AMD EPYC).", "HSE06-D3(BJ) single point of a molecule in our DFT code, with a search for lower electronic states, 3 runs (5 to 8 atoms): 11 to 13 s each on one H200.", "ωB97M-V single point of a molecule in our DFT code, with a search for lower electronic states (5 atoms): 17 s on one H100."]}